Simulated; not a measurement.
{"formula": "KCuVBr5", "space_group": "C2/c", "property": "magnetic ground state among collinear orders", "method": {"name": "r²SCAN+U+rVV10 (U = 1 eV on V)", "program": "dft", "known_error": "On oxides and halides with a U in our tests, it told rightly whether a magnet has a net moment or is an antiferromagnet in 158 of 184, missed measured ordered moments by 0.3 μB on average, and gave an order to 10 of 11 that really have none. Its competing phases and elements may have used any of our builds. Put on one zero, their energies agreed within 0.13 meV per atom in nine of ten, but about one magnetic run in fifty ended in another state."}, "notes": ["The moments are spins alone, and a site's is that within a sphere whose radius is about 0.4 of its atom's shortest bond.", "A label such as Br2 counts that element's sites, in the structure's order.", "r²SCAN binds monovalent Cu in halides too weakly against divalent Cu and the metal, by 0.3 to 0.5 eV for each Cu atom in our tests against measurement. So it makes the real CuCl, CuBr and CuI unstable, and halides with less Cu too stable.", "In our tests on five chlorides and bromides, the gap in r²SCAN with a U was up to 1.5 eV too narrow."], "caution": "Some of these results are doubtful; see the notes after them.", "values": {"magnetic_order": "ferromagnetic", "kind_of_order_is_decided_in_this_method": true, "net_moment_μB_per_formula_unit": 2.0, "magnetisation_T": 0.11, "site_moments_μB": {"Cu": -0.14, "V": 2.01, "Br2": -0.03, "Br3": -0.03}, "list_of_orders": [{"order": "parallel spins", "energy_meV_per_magnetic_atom": 0}, {"order": "spins opposed in none of the V–V pairs at 4.79 Å and 1/4 at 7.19 Å", "energy_meV_per_magnetic_atom": 2.5}, {"order": "spins opposed in half of the V–V pairs at 4.79 Å and none at 7.19 Å", "energy_meV_per_magnetic_atom": 4.3}, {"order": "spins opposed in none of the V–V pairs at 4.79 Å and half at 7.19 Å", "energy_meV_per_magnetic_atom": 5.0}, {"order": "spins opposed in all of the V–V pairs at 4.79 Å and all at 7.19 Å", "energy_meV_per_magnetic_atom": 5.8}]}, "structure": {"cell": {"a": 8.526, "b": 11.577, "c": 9.582, "beta": 110.4}, "sites": [["K", "4e", 0, 0.3574, 0.25], ["Cu", "4e", 0, 0.6821, 0.25], ["V", "4a", 0, 0, 0], ["Br", "4e", 0, 0.0807, 0.25], ["Br", "8f", 0.1127, 0.1976, 0.6028], ["Br", "8f", 0.1984, 0.427, 0.9524]], "relaxed_in": "r²SCAN+U+rVV10 (U = 1 eV on V)", "starting_structure": "a calculated one from the Alexandria database"}, "ground_state": {"method": "r²SCAN+U+rVV10", "program": "dft", "energy_above_hull_meV_per_atom": 38}, "notes_on_the_results": {"notes": ["By their coarse meshes of k-points, the list's energies can be several meV off.", "This is the lowest state found from ten collinear starts. The list's distances and energies, per V, are from rougher runs with fewer k-points, on the structure relaxed from parallel spins. With the full k-points, and relaxed only where that promised a gain, the best other state of short period (spins opposed in none of the pairs at 4.79 Å and half at 7.19 Å) lies 5.1 meV per V higher. An order that turns over less often, as with two layers up and two down, or unevenly, as with one spin in four, lies closer to parallel spins, at +2.6 meV per V with the full k-points, but isn't counted as the best other state. At least one more order whose period is longer than the shortest in its direction lies closer too, and isn't counted either. The list leaves out further states, from +5.7 up.", "The electrons with a U may settle in several states, and this is the lowest that a search found in this cell."]}}